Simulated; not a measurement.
{"film": "amorphous Ga–Zn oxide (Ga:Zn = 2:1)", "defect": "an oxygen vacancy", "method": "Plane-wave PAW DFT in VASP 6.6.1, with the potentials In_d, Ga_d_GW, Zn, O and H, at 450 eV, in a periodic amorphous cell of about 72 metal atoms, made self-consistent at the one k-point (¼, ¼, ¼). Each run begins with a rough one in PBEsol, which in a charged cell gives a BRMIX warning, as it starts from neutral atoms. Every run is a single point at a structure that r²SCAN relaxed in our DFT code, in a cell that a learned potential had quenched. A defect's structure is a minimum from a search about one site. It needn't be the lowest there, nor its charge the stable one. The cell has one defect for about 100 O, and a uniform background cancels any charge. Its O are matched to the perfect film's by the least movement, which also names any vacant site, and a distance from the defect is from the nearest of that site and its H. The O K edge is the absorption of X-rays by one O's 1s electron, in the dipole approximation, as the mean of three polarisations. The cell is made self-consistent, without spin, with a whole 1s electron or half of one taken from that O and from the cell, in the meta-GGA r²SCAN or LAK. With that density held, the empty levels are found at four special k-points. A line's energy is its level, plus the cost in total energy of the whole hole in the same functional, plus one constant for each method, which puts crystalline ZnO's highest peak at 537.6 eV, the median of seven published spectra, which span 1.1 eV. Lines are Gaussians, 1 eV wide at half height, and there are no vibrations or excitations of a second electron. Everything is for 528 to 548 eV. The edge is where the cross-section first reaches 0.25 Mb, the mean energy is weighted by it, and a peak is a maximum that stands out by 3% of the highest. An initial-state shift is the depth of r²SCAN's 1s level with no hole, less the mean in the perfect cell. For that, the levels of the half of the atoms that lie furthest from the defect are aligned with the perfect cell's. The O is the hydroxyl's, or at a vacancy the one within 4 Å whose level the vacancy changes most, up or down. It's compared with the O at the same site of the perfect film. A film's spectrum would be the mean over all its O. In, Ga and Zn count as bonded to O within 2.65, 2.35 and 2.5 Å, and to H within 2.45, 2.2 and 2.25, and H to O within 1.3.", "film's_making": "The film is modelled by 8 cubic, periodic and stoichiometric cells of 168 atoms, with no surface and no hydrogen of their own. A learned potential cooled each from a melt, at 10 K/ps from 1,900 to 700 K, at no pressure. r²SCAN relaxed the cells to zero pressure, though a cube keeps a shear stress of about 1 GPa, and aged them: it put a vacancy (neutral, and +2) or a proton at each O, or a hydride beside each metal atom, relaxed, undid that and relaxed again, and kept any form that was over 0.04 eV lower with no O–O or metal–metal bond. A wider search can still find lower ones. A sputtered or ALD film isn't made so, and its structure may differ.", "known_errors": "At three sites in r²SCAN with a whole hole, a 3×3×3 mesh in place of the four k-points changed the cross-section by 1% on average, and moved the edge and peaks by at most 0.1 eV, though a faint peak can come or go. No larger cell was tried, and no second code has repeated a spectrum.", "lab_check": "Six measured peaks of crystalline β-Ga₂O₃, In₂O₃ and Mg(OH)₂ were compared with our nearest ones. On the scale that we had fixed beforehand, from the highest peaks of ZnO and MgO, r²SCAN's with a whole hole were 1.0 eV off on average, or 30% of the peaks' spacing, which misses our bar of 15%. That matched different peaks of MgO, so after seeing the spectra we set the scale here on ZnO alone. On it the miss is 0.5 eV (15%) with a whole hole in either functional, which is no fresh test. Half a hole does as well on the oxides, but gives no separate first peak in the hydroxide. The heights weren't checked, and we found no measured spectrum of a film like these or of a defect.", "series": "O K edges: oxygen vacancies in amorphous Ga–Zn oxide (Ga:Zn = 2:1)", "cell": {"name": "cell 1, site 127", "atoms_with_no_defect": "Ga48 Zn24 O96", "side_Å": 12.83, "film's_density_g/cm³": 5.08}, "charge": "0", "metals_about_the_vacant_site_in_the_perfect_film": "Ga2Zn", "atoms_within_4_Å_of_the_defect_or_described_below,_by_their_numbers_in_this_cell,_xyz_in_Å": "the vacant site: 0.00 0.00 0.00; Ga 28: -1.08 0.30 1.06; Ga 7: 1.07 1.18 0.07; O 125: 2.08 0.15 -1.07; Zn 66: 1.29 -1.51 -1.31; O 81: 0.37 2.63 -1.02; O 163: -2.76 -0.54 0.65; O 73: -1.78 2.10 1.00; O 80: 1.30 -1.50 2.16; O 150: -1.56 -1.90 -1.69; O 161: -0.88 0.31 2.92; Zn 63: -1.16 1.93 -2.20; Ga 8: -2.89 -0.67 -1.20; O 157: -2.70 1.11 -1.49; O 130: 2.21 2.22 1.19; O 137: 1.77 -2.95 -0.26; O 88: -1.37 -3.15 1.15; Ga 38: 0.13 -2.96 2.18; Zn 56: -0.69 3.67 0.39; O 110: 0.91 -1.90 -3.13; Ga 14: 2.69 -2.34 1.22; O 108: 0.24 1.76 -3.47; Ga 33: -0.80 2.17 3.16; Ga 29: -2.12 -3.31 -0.48", "O": "atom 125", "is": "the most changed O within 4 Å", "neighbours_(and_how_many_O_each_metal_has)": "Ga at 1.84 Å (3 O), Zn at 1.86 Å (3 O), Zn at 1.93 Å (4 O)", "from_the_defect_Å": 2.34, "in_the_perfect_film": "Ga at 1.82 Å (4 O), Zn at 1.88 Å (4 O), Zn at 1.97 Å (4 O)", "moved_from_there_Å": 0.3, "initial-state_shift_in_r²SCAN_eV": -0.32, "of_which_the_change_from_the_perfect_film_eV": 0.49, "absorption_in_the_perfect_film": {"cross-section_in_Mb_at_every_0.5_eV_from_528_eV": {"r²SCAN, whole hole": "0.00 0.00 0.00 0.00 0.00 0.02 0.07 0.15 0.28 0.44 0.60 0.74 0.80 0.90 1.01 0.90 0.74 0.71 0.76 0.76 0.72 0.70 0.72 0.69 0.59 0.49 0.45 0.44 0.46 0.50 0.50 0.47 0.47 0.45 0.42 0.41 0.39 0.35 0.34 0.36 0.37", "r²SCAN, half a hole": "0.00 0.00 0.00 0.00 0.01 0.03 0.08 0.15 0.25 0.37 0.53 0.63 0.69 0.86 0.99 0.99 0.93 0.90 0.88 0.84 0.83 0.83 0.86 0.87 0.80 0.69 0.58 0.52 0.56 0.62 0.61 0.61 0.59 0.55 0.52 0.50 0.45 0.42 0.43 0.43 0.42", "LAK, whole hole": "0.00 0.00 0.00 0.00 0.00 0.02 0.08 0.16 0.29 0.45 0.60 0.72 0.79 0.91 0.99 0.85 0.70 0.69 0.74 0.74 0.70 0.68 0.72 0.68 0.56 0.46 0.43 0.42 0.45 0.48 0.47 0.44 0.46 0.46 0.43 0.40 0.38 0.34 0.33 0.35 0.36"}, "peaks_in_eV_(and_Mb)": {"r²SCAN, whole hole": "535.0 (1.01), 537.2 (0.77), 542.7 (0.51)", "r²SCAN, half a hole": "535.2 (1.00), 539.3 (0.87), 542.6 (0.62)", "LAK, whole hole": "534.9 (0.99), 537.2 (0.75), 539.1 (0.72), 542.6 (0.49)"}, "edge_eV": {"r²SCAN, whole hole": 531.91, "r²SCAN, half a hole": 532.01, "LAK, whole hole": 531.86}, "mean_energy_eV": {"r²SCAN, whole hole": 538.82, "r²SCAN, half a hole": 539.22, "LAK, whole hole": 538.79}}, "absorption_with_the_defect": {"cross-section_in_Mb_at_every_0.5_eV_from_528_eV": {"r²SCAN, whole hole": "0.00 0.00 0.00 0.00 0.00 0.00 0.03 0.14 0.34 0.47 0.57 0.72 0.82 0.79 0.81 0.88 0.85 0.88 0.90 0.83 0.75 0.67 0.58 0.51 0.46 0.47 0.51 0.53 0.49 0.42 0.38 0.38 0.39 0.39 0.39 0.40 0.41 0.40 0.39 0.41 0.42", "r²SCAN, half a hole": "0.00 0.00 0.00 0.00 0.00 0.02 0.07 0.19 0.34 0.45 0.56 0.67 0.74 0.76 0.83 0.85 0.91 1.04 1.06 1.02 0.97 0.87 0.76 0.64 0.60 0.63 0.66 0.65 0.59 0.52 0.48 0.47 0.48 0.46 0.46 0.47 0.47 0.45 0.46 0.48 0.48", "LAK, whole hole": "0.00 0.00 0.00 0.00 0.00 0.01 0.05 0.19 0.36 0.45 0.58 0.74 0.79 0.74 0.79 0.86 0.83 0.86 0.87 0.81 0.73 0.64 0.56 0.49 0.45 0.45 0.48 0.49 0.47 0.41 0.37 0.36 0.37 0.37 0.37 0.39 0.42 0.41 0.39 0.41 0.41"}, "peaks_in_eV_(and_Mb)": {"r²SCAN, whole hole": "534.0 (0.82), 535.5 (0.88), 536.8 (0.91), 541.4 (0.53)", "r²SCAN, half a hole": "536.8 (1.06), 541.1 (0.66)", "LAK, whole hole": "533.9 (0.80), 535.5 (0.86), 536.8 (0.88), 541.4 (0.49)"}, "edge_eV": {"r²SCAN, whole hole": 531.79, "r²SCAN, half a hole": 531.69, "LAK, whole hole": 531.67}, "mean_energy_eV": {"r²SCAN, whole hole": 538.81, "r²SCAN, half a hole": 539.08, "LAK, whole hole": 538.76}}, "change_from_the_perfect_film_eV": {"edge": {"r²SCAN, whole hole": -0.12, "r²SCAN, half a hole": -0.32, "LAK, whole hole": -0.19}, "mean energy": {"r²SCAN, whole hole": -0.01, "r²SCAN, half a hole": -0.14, "LAK, whole hole": -0.02}}, "run_times": ["r²SCAN ground state, with core levels and field gradients, in VASP, 2 runs (167 to 168 atoms): 550 to 557 s each on 16 vCPUs (AMD EPYC, Intel Xeon).", "r²SCAN single point with a core hole, and its absorption at that density, in VASP, 2 runs (167 to 168 atoms): 2,175 to 2,436 s each on 16 vCPUs (AMD EPYC).", "r²SCAN single point with half a core hole, and its absorption at that density, in VASP, 2 runs (167 to 168 atoms): 1,149 to 2,234 s each on 16 vCPUs (AMD EPYC).", "LAK single point with a core hole, and its absorption at that density, in VASP, 2 runs (167 to 168 atoms): 2,457 to 2,645 s each on 16 vCPUs (AMD EPYC, Intel Xeon).", "LAK ground state, with core levels and field gradients, in VASP, 2 runs (167 to 168 atoms): 611 to 660 s each on 16 vCPUs (AMD EPYC, Intel Xeon)."]}